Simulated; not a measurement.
{"formula": "Fe4RhPd5", "space_group": "C2/m", "property": "magnetic ground state among collinear orders", "method": {"name": "r²SCAN", "program": "dft", "known_error": "On metals of V to Ni other than oxides and halides in our tests, it told rightly whether a magnet has a net moment or is an antiferromagnet in 82 of 96, made strong magnets' net moments 14% too large on average, and gave moments to 13 of 22 that have no magnetic order. Its competing phases and elements may have used any of our builds. Put on one zero, their energies agreed within 0.13 meV per atom in nine of ten, but about one magnetic run in fifty ended in another state."}, "notes": ["The moments are spins alone, and a site's is that within a sphere whose radius is about 0.4 of its atom's shortest bond.", "A label such as Fe1 counts that element's sites, in the structure's order.", "Moments that are too large can reverse the polarisation's sign, as they do in iron.", "r²SCAN puts the magnetic metals Cr, Fe and Co too low in energy beside many of their compounds, so one that has been made can seem unstable, most of all where that element is among its competing phases.", "In our tests r²SCAN made most magnetic metals' net moments too large, a few by over half. A weak moment can be several times too large, and even a large one may not be real."], "caution": "Some of these results are doubtful; see the notes after them.", "values": {"magnetic_order": "ferromagnetic", "kind_of_order_is_decided_in_this_method": true, "net_moment_μB_per_formula_unit": 15.77, "magnetisation_T": 1.32, "site_moments_μB": {"Fe1": 3.32, "Fe2": 3.42, "Rh": 0.96, "Pd1": 0.35, "Pd2": 0.38, "Pd3": 0.39}, "spin_polarisation_at_fermi_level_percent": -65, "list_of_orders": [{"order": "parallel spins", "energy_meV_per_magnetic_atom": 0}, {"order": "spins opposed in none of the Fe1–Fe2 pairs at 2.76 Å, none of the Fe1–Fe1 pairs at 2.77 Å, all of the Fe2–Fe2 pairs at 3.66 Å and none of the Fe1–Fe2 pairs at 3.75 Å", "energy_meV_per_magnetic_atom": 39}, {"order": "spins opposed in none of the Fe1–Fe2 pairs at 2.76 Å, none of the Fe1–Fe1 pairs at 2.77 Å, none of the Fe2–Fe2 pairs at 3.66 Å and all of the Fe1–Fe2 pairs at 3.75 Å", "energy_meV_per_magnetic_atom": 50}, {"order": "spins opposed in all of the Fe1–Fe2 pairs at 2.76 Å, all of the Fe1–Fe1 pairs at 2.77 Å, all of the Fe2–Fe2 pairs at 3.66 Å and all of the Fe1–Fe2 pairs at 3.75 Å", "energy_meV_per_magnetic_atom": 71}]}, "structure": {"cell": {"a": 13.819, "b": 3.843, "c": 5.423, "beta": 104.62}, "sites": [["Fe", "4i", 0.1984, 0, 0.1006], ["Fe", "4i", 0.4043, 0, 0.6989], ["Rh", "2a", 0, 0, 0], ["Pd", "2c", 0, 0, 0.5], ["Pd", "4i", 0.2041, 0, 0.6051], ["Pd", "4i", 0.3945, 0, 0.1872]], "relaxed_in": "r²SCAN", "starting_structure": "a calculated one from the Alexandria database"}, "ground_state": {"method": "r²SCAN", "program": "dft", "energy_above_hull_meV_per_atom": 53}, "notes_on_the_results": {"notes": ["By their coarse meshes of k-points, the list's energies can be several meV off.", "The polarisation is averaged over about 0.1 eV, and is negative since it favours the minority spin.", "This is the lowest state found from 27 collinear starts. The list's distances and energies, per Fe, are from rougher runs with fewer k-points, on the structure relaxed from parallel spins. With the two compared states relaxed and with the full k-points, the best other state lies 38 meV per Fe higher. The list leaves out further states, from +62 up.", "The ground state leaves out spin–orbit coupling, which is strong on Rh, and can change or remove the moments, and with them the order and any gap."]}}